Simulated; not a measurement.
{"formula": "LaAgSi2", "space_group": "P2_1/m", "property": "relaxed structure and formation energy", "method": {"name": "r²SCAN", "program": "dft", "known_error": "On alloys and other crystals with few anions or none in our tests, it missed measured formation enthalpies by 0.05 eV per atom and volumes by 1.5% on average. Its competing phases and elements may have used any of our builds. Put on one zero, their energies agreed within 0.13 meV per atom in nine of ten, but about one magnetic run in fifty ended in another state."}, "notes": ["A learned potential took the relaxation's first steps, and DFT finished it. No distortion of lower symmetry was looked for, except any that an order of spins or orbitals brings, so the crystal may be unstable against one.", "The hull is built from a list of measured and predicted phases of these elements, in the same method. Most of those were relaxed by a learned potential and then loosely by DFT, which in a few left the potential's cell as it was.", "In our tests the cohesive energies of 22 transition metals missed by 0.4 eV per atom on average, and a compound carries its elements' errors in proportion.", "The states at the Fermi level are averaged over about 0.1 eV.", "A label such as Si1 counts that element's sites, in the structure's order.", "The formation energy is relative to double hcp La, fcc Ag and diamond Si."], "values": {"formation_energy_eV_per_atom": -0.504, "energy_above_hull_meV_per_atom": 77, "cohesive_energy_eV_per_atom": 4.54, "band_gap_eV": 0.0, "states_at_fermi_level_per_eV_per_atom": 0.33, "unenhanced_sommerfeld_coefficient_mJ_per_K2_per_mol_of_atoms": 0.77, "density_g_per_cm3": 6.02, "volume_Å3_per_atom": 20.9, "magnetic_order": "none", "dimensions_of_bonding": 3, "is_polar": false, "nearest_neighbours_Å": {"Si–Si": 2.38, "Ag–Si": 2.53, "La–Si": 3.21}, "neighbours": {"La": "9 Si at 3.21 to 3.33 Å, 4 Ag (2 at 3.31 and 2 at 3.43 Å) and 4 La (2 at 4.01 and 2 at 4.03 Å)", "Ag": "5 Si at 2.53 to 2.68 Å and 4 La (2 at 3.31 and 2 at 3.43 Å)", "Si1": "2 Si at 2.38 Å, 1 Ag at 2.53 Å and 6 La at 3.21 to 3.30 Å", "Si2": "2 Si at 2.48 Å, 4 Ag (1 at 2.55, 1 at 2.64 and 2 at 2.68 Å) and 3 La (1 at 3.28 and 2 at 3.33 Å)"}, "shortest_distances_of_other_pairs_Å": {"Ag–Ag": 3.63}, "lowest_mixture_of_other_formulas": [{"formula": "La2AgSi3", "space_group": "Fmmm", "share_of_atoms": 0.5, "formation_energy_eV_per_atom": -0.743, "structure_is_from": "OQMD"}, {"formula": "LaAg2Si2", "space_group": "I4/mmm", "share_of_atoms": 0.417, "formation_energy_eV_per_atom": -0.491, "structure_is_from": "the Materials Project"}, {"formula": "Si", "share_of_atoms": 0.083}], "energy_above_that_mixture_meV_per_atom": 72}, "structure": {"cell": {"a": 4.583, "b": 4.032, "c": 9.179, "beta": 99.66}, "sites": [["La", "2e", 0.0589, 0.25, 0.1913], ["Ag", "2e", 0.4072, 0.25, 0.6505], ["Si", "2e", 0.4727, 0.25, 0.9302], ["Si", "2e", 0.8511, 0.25, 0.5162]], "relaxed_in": "r²SCAN", "before_relaxation": {"source": "a calculated one from the Alexandria database", "space_group": "P2_1/m", "cell": {"a": 4.563, "b": 4.089, "c": 9.154, "beta": 99.67}, "sites": [["La", "2e", 0.0581, 0.25, 0.1915], ["Ag", "2e", 0.407, 0.25, 0.6522], ["Si", "2e", 0.4784, 0.25, 0.9325], ["Si", "2e", 0.8491, 0.25, 0.5146]]}}, "notes_on_the_results": {"notes": ["The crystal lies 77 meV per atom above another structure of this formula, one from the Materials Project in space group Cmcm. That structure has a formation energy of −0.581 eV per atom and 20.5 Å³ per atom, and is listed with 8 atoms in its primitive cell. On its own mesh of k-points, that structure's gap is zero in r²SCAN.", "No lower state came from starting with parallel spins."]}, "run_times": {"relaxation_and_ground_state": ["The learned potential PET-MAD, first guess at the structure, which DFT may not use (8 atoms): 11 s on 4 vCPUs (Intel Xeon).", "r²SCAN single point, 4 runs (8 atoms): from 9 s (180 k-points, light settings) to 35 s (180 k-points, spin-polarised, light settings) on 4 vCPUs (Intel Xeon), summing to 90 s.", "r²SCAN single point (8 atoms, 528 k-points): 11 s on 16 vCPUs (Intel Xeon).", "r²SCAN relaxation (8 atoms, 224 k-points, 6 steps): 11 s on 16 vCPUs (Intel Xeon).", "r²SCAN single point with band energies (8 atoms, 270 k-points, bands at 384 k-points): 14 s on 16 vCPUs (Intel Xeon).", "Together these used 16 vCPU-minutes."]}}